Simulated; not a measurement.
{"formula": "Hf3Cu4Si2", "space_group": "P-62m", "property": "core-level shift in X-ray photoemission", "of": {"line": "Hf 4f", "reference": "hafnium, in space group 194"}, "method": {"name": "r²SCAN without spin–orbit coupling, with a core electron lifted to the Fermi level on one atom in a supercell of 54 atoms, and the valence electrons relaxed (ΔSCF). Our own script subtracts the reference crystal's result", "program": "VASP 6.6.1", "known_error": "In our tests on 43 lines of metals it missed the measured shifts by 0.3 eV on average, and Pd's and Pt's in intermetallics were about 0.6 too high."}, "notes": ["A positive shift is a higher binding energy than the reference's. The initial-state part is from the level's depth in the ground state, and the screening part is positive where the hole is screened less well than in the reference. Satellites, vibrations and surfaces are left out.", "The level's depth is from the crystal's own cell, and the screening part from two runs of the supercell with the same settings, with the hole and without. There the hole's atom is a species of its own, and the others may have softer PAW files.", "The reference was calculated at its measured structure."], "structure": {"cell": {"a": 6.264, "c": 3.958}, "sites": [["Hf", "3f", 0.4129, 0, 0], ["Cu", "1a", 0, 0, 0], ["Cu", "3g", 0.7533, 0, 0.5], ["Si", "2d", "1/3", "2/3", 0.5]], "relaxed_in": "r²SCAN", "starting_structure": "a calculated one from the Materials Project"}, "values": {"binding_energy_from_the_fermi_level_eV": 14.48, "binding_energy_shift_eV": 0.28, "initial_state_part_eV": 0.2, "screening_part_eV": 0.08, "counted_from": "the Fermi level", "reference_counted_from": "the Fermi level"}, "ground_state": {"method": "r²SCAN", "program": "our DFT code", "energy_above_hull_meV_per_atom": 0, "magnetic_order": "none"}, "run_times": {"this_property": ["VASP, r²SCAN ground state with its core levels, 2 runs: 29 s (2 atoms, 5,733 k-points) and 65 s (9 atoms, 832 k-points) on 16 vCPUs.", "VASP, r²SCAN ΔSCF core-level binding energy from a ground state and a core-hole run, 2 runs: 8.0 min (36 atoms, 48 k-points) and 18 min (54 atoms, 36 k-points) on 16 vCPUs (AMD EPYC).", "Together these used 7.5 vCPU-hours.", "Its runs, timed or not, include those on its reference."]}}